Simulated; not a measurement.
{"formula": "Na2HgO2", "space_group": "I4/mmm", "property": "point defect", "of": {"defect": "La on Hg's site"}, "method": {"name": "DD-RSH-CAM supercell at one k-point, with the atoms held where r²SCAN left them after a search in PBEsol, and corrected for its size", "program": "VASP 6.6.1, with our DFT code for the band gap and the permittivities, and pydefect 0.10.1 for the correction", "known_error": "Seventeen donors' levels were 0.19 eV from measured ones on average, but the six deeper than 0.1 eV were 0.4 off and the worst 1.7."}, "notes": ["Charges from +1 to −1 were calculated, in a supercell of 60 atoms whose images lie 9.8 Å apart. There, at one mean-value k-point, away from Γ, VASP relaxed ten defect structures with PBEsol, and then, with r²SCAN, the best at each charge that the defect held. A relaxation stops, often at its first step in the second functional, once it is predicted to gain under 4 meV more in the first or 8 meV in the second, and that gain is counted. One that runs out of steps may have up to 50 meV left. The size correction (after Kumagai and Oba) uses a static permittivity of 5.8 to 7.3 by axis.", "Where La has a partly filled d or f shell, its levels are less sure, since its structures and spins come from semilocal functionals, and a hybrid too can misplace such a shell.", "Only the nearest neighbours are listed, so longer bonds may be left out.", "In our tests on nine oxides of Zn, Cd or main-group metals, DD-RSH-CAM's gap was always wider than the measured one, by 0.7 eV on average. So this gap may be too wide, and levels may lie nearer one edge or both than is given.", "The remaining notes are on the crystal's structure and ground state.", "The gap in r²SCAN is typically 20 to 30% too narrow, by our tests."], "caution": "Some of these results are doubtful; see the notes after them.", "values": {"host_band_gap_eV": 4.6, "stable_charges": [1, 0, -1], "further_charges_may_be_stable": true, "transition_levels": [{"charges": "+1/0", "above_valence_band_eV": 3.43, "below_conduction_band_eV": 1.17}, {"charges": "0/-1", "above_valence_band_eV": 3.99, "below_conduction_band_eV": 0.61}]}, "structure": {"cell": {"a": 3.388, "c": 13.296}, "sites": [["Na", "4e", 0, 0, 0.3229], ["Hg", "2a", 0, 0, 0], ["O", "4e", 0, 0, 0.1487]], "relaxed_in": "r²SCAN", "starting_structure": "a measured one from the Crystallography Open Database"}, "ground_state": {"method": "r²SCAN", "program": "our DFT code", "energy_above_hull_meV_per_atom": 0, "magnetic_order": "none"}, "notes_on_the_results": {"notes": ["VASP then ran DD-RSH-CAM on four of the defect's structures and on the perfect cell, with the atoms held. Those are the states that were stable in r²SCAN or might become so, with any other spin that lay lowest in PBEsol but that neither of the two could hold, and the hybrid hasn't tested any other charge. The valence-band top is the perfect cell's highest level, moved by r²SCAN's step from its k-point to the true top, and the gap of 4.6 eV is DD-RSH-CAM's by our DFT code. These values leave out spin–orbit coupling, which narrows the ground state's gap by 0.09 eV. DD-RSH-CAM's share of exact exchange falls from 100% at short range to 29% at long range, which is the inverse of the crystal's electronic permittivity, and is half way between at 0.4 Å.", "As the Fermi level rises through the gap, the defect's charge goes from +1 to 0, then −1. (+1/0) lies 3.43 eV above the valence-band top and 1.17 eV below the conduction-band bottom. (0/−1) lies 3.99 eV above the valence-band top and 0.61 eV below the conduction-band bottom.", "Counting from the valence-band top, the study from r²SCAN's energies, in HSE06's gap of 3.0 eV, has (+1/0) at 1.59 eV. That puts (+1/0) 1.37 eV below HSE06's conduction-band bottom. That study's energy at a charge of 0 isn't plain r²SCAN's, whose self-interaction tends to spread a carrier. The trapped electron's energy is taken from its orbital, as calculated in the same structure without that carrier. Not all of that study's levels are settled.", "At a charge of +1, it has 2 O at 2.06 Å, where Hg had 2 O at 1.98 Å, and lies 0.8 Å off the site. At a charge of 0, with one unpaired electron and 75% of the atoms' spin on two O and one Hg, it has 2 O at 2.11 to 2.15 Å, where Hg had 2 O at 1.98 Å, and lies 1.0 Å off the site, and one Hg atom has moved 0.8 Å away from the defect's site. At a charge of −1, it has 4 O at 2.18 to 2.57 Å, where Hg had 2 O at 1.98 Å, and lies 1.2 Å off the site, and one Hg atom has moved 1.1 Å away from the defect's site.", "With self-interaction taken out, the study in r²SCAN traps an electron 1.37 eV from the conduction-band bottom, at a charge of 0. Methods can differ by half an eV or more on such a carrier, even on one structure.", "No starting structure put a second electron into the first one's distortion, so a state with two may lie lower than any here, which would deepen its level or add one.", "The remaining notes are on the crystal's structure and ground state.", "Learned potentials relaxed some other structures of this formula and put them higher, and DFT didn't calculate them, so one may still be lower."]}, "run_times": {"this_property": ["Our DFT code, r²SCAN DFPT permittivity and Born charges with their ground state (5 atoms, 243 k-points, further k-points of its own for the field's response): 14 s on 4 vCPUs (AMD EPYC).", "Our DFT code, RPA@r²SCAN dielectric matrix at one q-point with its ground state (5 atoms, 9 k-points, 685 empty bands, 150 eV screening cutoff): 7 s on 4 vCPUs (AMD EPYC).", "Our DFT code, DD-RSH-CAM single point (5 atoms, 147 k-points): 18 s on 16 vCPUs (AMD EPYC).", "Our DFT code, DD-RSH-CAM's screened stand-in single point with band energies, 2 runs (5 atoms, 147 k-points): 19 s (bands at 2 k-points) and 23 s (bands at 1 k-point) on 16 vCPUs.", "Our DFT code, r²SCAN single point (5 atoms, 147 k-points): 3 s on 4 vCPUs (AMD EPYC).", "Our DFT code, HSE06 single point with band energies, 2 runs (5 atoms, 147 k-points): 14 s (bands at 1 k-point) and 19 s (bands at 2 k-points) on 16 vCPUs (AMD EPYC).", "Our DFT code, r²SCAN single point with band energies (5 atoms, 243 k-points, bands at 4 k-points): 5 s on 4 vCPUs (AMD EPYC).", "Our DFT code, r²SCAN DFPT Γ-point phonons, permittivity and Born charges with their ground state (5 atoms, 243 k-points, further k-points of its own for the field's response): 24 s on 4 vCPUs (AMD EPYC).", "pydefect, finite-size charge corrections, 19 runs: 2 to 4 s each on 4 vCPUs (AMD EPYC), summing to 56 s.", "Its runs, timed or not, include those on the perfect crystal, and the semilocal search for the defect's structures."]}}